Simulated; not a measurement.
{"formula": "InNbS2", "space_group": "P-6m2", "property": "relaxed structure and formation energy", "method": {"name": "r²SCAN", "program": "dft", "known_error": "On compounds other than oxides and halides in our tests, it missed measured formation enthalpies by 0.06 eV per atom and volumes by 1.6% on average."}, "notes": ["A learned potential took the relaxation's first steps, and DFT finished it. No distortion of lower symmetry was looked for, except any that an order of spins or orbitals brings, so the crystal may be unstable against one.", "The hull is built from a list of measured and predicted phases of these elements, in the same method. Most of those were relaxed by a learned potential and then loosely by DFT, which in a few left the potential's cell as it was.", "In our tests the cohesive energies of 22 transition metals missed by 0.4 eV per atom on average, and a compound carries its elements' errors in proportion.", "The states at the Fermi level are averaged over about 0.1 eV.", "The formation energy is relative to tetragonal In, bcc Nb and orthorhombic S₈.", "The relaxed crystal is itself among the listed phases, one from the Materials Project."], "values": {"formation_energy_eV_per_atom": -1.045, "energy_above_hull_meV_per_atom": 0, "cohesive_energy_eV_per_atom": 4.73, "band_gap_eV": 0.0, "states_at_fermi_level_per_eV_per_atom": 0.38, "unenhanced_sommerfeld_coefficient_mJ_per_K2_per_mol_of_atoms": 0.89, "density_g_per_cm3": 5.41, "volume_Å3_per_atom": 20.84, "magnetic_order": "none", "dimensions_of_bonding": 3, "is_polar": false, "nearest_neighbours_Å": {"Nb–S": 2.47, "In–S": 2.8}, "neighbours": {"In": "2 S at 2.80 Å (180° apart) and 6 In at 3.32 Å", "Nb": "6 S at 2.47 Å and 6 Nb at 3.32 Å [NbS₆ trigonal prism]", "S": "3 Nb at 2.47 Å and 1 In at 2.80 Å"}, "lowest_mixture_of_other_formulas": [{"formula": "In2Nb3S6", "space_group": "R32", "share_of_atoms": 0.917, "formation_energy_eV_per_atom": -1.112, "structure_is_by_analogy": true}, {"formula": "In", "share_of_atoms": 0.083}], "energy_above_that_mixture_meV_per_atom": -25}, "structure": {"cell": {"a": 3.324, "c": 8.716}, "sites": [["In", "1a", 0, 0, 0], ["Nb", "1d", "1/3", "2/3", 0.5], ["S", "2g", 0, 0, 0.3212]], "relaxed_in": "r²SCAN", "before_relaxation": {"source": "a calculated one from the Materials Project", "space_group": "P-6m2", "cell": {"a": 3.339, "c": 8.746}, "sites": [["In", "1a", 0, 0, 0], ["Nb", "1d", "1/3", "2/3", 0.5], ["S", "2g", 0, 0, 0.3211]]}}, "notes_on_the_results": {"notes": ["Another structure of this formula, one from the Materials Project in space group P-6m2 too but with its atoms arranged differently, lies 38 meV per atom above the crystal.", "No lower state came from starting with parallel spins."]}, "run_times": {"relaxation_and_ground_state": ["r²SCAN single point, 4 runs (4 atoms): from 4 s (484 k-points, light settings) to 18 s (484 k-points, spin-polarised, light settings) on 4 vCPUs (Intel Xeon), summing to 42 s.", "r²SCAN relaxation (4 atoms, 605 k-points, 7 steps): 34 s on 4 vCPUs (Intel Xeon).", "r²SCAN relaxation (4 atoms, 3,200 k-points, 5 steps): 30 s on 16 vCPUs (AMD EPYC).", "r²SCAN single point with band energies (4 atoms, 720 k-points, bands at 228 k-points): 18 s on 4 vCPUs (Intel Xeon).", "Together these used 14 vCPU-minutes."]}}